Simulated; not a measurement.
{"formula": "Ag4SbSe", "space_group": "P4/mmm", "property": "orbital make-up of the electronic states", "method": {"name": "r²SCAN, with Löwdin's projections of the states", "program": "our DFT code", "known_error": "In our tests on 61 crystals, our DFT code and VASP agreed within 0.05 eV on a centre and 1 point on a share nine times in ten, but another choice of orbitals often changes a share by 10 to 60% of itself, and typically moves a centre by 0.1 eV, or by 0.3 for an early metal's d and 0.7 for a metal's p."}, "notes": ["Our DFT code projects the states on free atoms' orbitals, made orthogonal by Löwdin's method, and our own script averages over energy, so counts and shares are approximate.", "A shell's centre is the mean energy of the middle 80% of its filled states, over all its element's atoms, and its marks are the means around their 10% and 90% points. Its count includes its share of the bonds, so a formally empty shell has one too.", "Energies are from the Fermi level, and states are counted down to −12 eV, or −17 for Sb 5s, Sb 5p and Se 4p. A shell may have gaps between its marks, so its centre is a mean and needn't be a level. Weight in a distant band can pull a mark far out, and the centre too.", "Densities of states are of both spins, and are converged to about 5%, except beside narrow peaks and in dips. Those at the Fermi level are averaged over about 0.1 eV, so beside a steep edge they take in its tail.", "The rest of the states lies in shells that aren't named, such as most elements' outer s, or in no orbital, as between the atoms. Most metals' empty p shells aren't projected on, so their neighbours' counts and shares take in part of that weight.", "These states are calculated without spin–orbit coupling, which would split Sb 5p and Se 4p."], "structure": {"cell": {"a": 4.247, "c": 7.42}, "sites": [["Ag", "4i", 0, 0.5, 0.2544], ["Sb", "1a", 0, 0, 0], ["Se", "1d", 0.5, 0.5, 0.5]], "relaxed_in": "r²SCAN", "starting_structure": "a calculated one from the Alexandria database"}, "values": {"filled_shells": {"Ag 4d": {"electrons_per_atom": 9.9, "centre_eV": -4.56, "lower_mark_eV": -5.6, "upper_mark_eV": -3.3}, "Sb 5s": {"electrons_per_atom": 1.8, "centre_eV": -9.69, "lower_mark_eV": -10.5, "upper_mark_eV": -3.3}, "Sb 5p": {"electrons_per_atom": 3.9, "centre_eV": -3.1, "lower_mark_eV": -5.8, "upper_mark_eV": -0.6}, "Se 4p": {"electrons_per_atom": 4.9, "centre_eV": -3.46, "lower_mark_eV": -5.9, "upper_mark_eV": -1.0}}, "states_at_the_fermi_level_per_eV_per_atom": 0.17, "mean_states_per_eV_per_atom_in_ranges_from_the_fermi_level": {"−1.5 to 0 eV": 0.41, "−0.3 to 0 eV": 0.18, "0 to 0.3 eV": 0.18, "0 to 1.5 eV": 0.19}, "shares_at_the_fermi_level_percent": {"Sb 5p": 55, "Ag 4d": 17, "Se 4p": 9, "Sb 5s": 4, "the rest": 14}, "states_at_the_fermi_level_per_eV_per_atom_of_its_element": {"Ag 4d": 0.042, "Sb 5s": 0.038, "Sb 5p": 0.56, "Se 4p": 0.095}}, "ground_state": {"method": "r²SCAN", "program": "our DFT code", "energy_above_hull_meV_per_atom": 87, "magnetic_order": "none"}, "notes_on_the_results": {"notes": ["Within 1.5 eV of the Fermi level the density of states, per eV and atom and averaged over about 0.1 eV, is highest (0.65) at −1.40 eV. Within 1.5 eV of the Fermi level it is lowest (0.17) at the Fermi level."]}, "run_times": {"this_property": ["Our DFT code, r²SCAN single point with density of states (6 atoms, 405 k-points, 2,304-point k-mesh for the density of states): 60 s on 4 vCPUs (Intel Xeon)."]}}